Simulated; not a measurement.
{"formula": "Ti3Si", "space_group": "Pm-3m", "property": "orbital make-up of the electronic states", "method": {"name": "r²SCAN, with Löwdin's projections of the states", "program": "our DFT code", "known_error": "In our tests on 61 crystals, our DFT code and VASP agreed within 0.05 eV on a centre and 1 point on a share nine times in ten, but another choice of orbitals often changes a share by 10 to 60% of itself, and typically moves a centre by 0.1 eV, or by 0.3 for an early metal's d and 0.7 for a metal's p."}, "notes": ["Our DFT code projects the states on free atoms' orbitals, made orthogonal by Löwdin's method, and our own script averages over energy, so counts and shares are approximate.", "A shell's centre is the mean energy of the middle 80% of its filled states, over all its element's atoms, and its marks are the means around their 10% and 90% points. Its count includes its share of the bonds, so a formally empty shell has one too.", "Energies are from the Fermi level, and states are counted down to −17 eV. A shell may have gaps between its marks, so its centre is a mean and needn't be a level. Weight in a distant band can pull a mark far out, and the centre too.", "Densities of states are of both spins, and are converged to about 5%, except beside narrow peaks and in dips. Those at the Fermi level are averaged over about 0.1 eV, so beside a steep edge they take in its tail.", "The rest of the states lies in shells that aren't named, such as most elements' outer s, or in no orbital, as between the atoms. Most metals' empty p shells aren't projected on, so their neighbours' counts and shares take in part of that weight."], "values": {"filled_shells": {"Ti 3d": {"electrons_per_atom": 3.0, "centre_eV": -1.49, "lower_mark_eV": -3.9, "upper_mark_eV": -0.3}, "Si 3p": {"electrons_per_atom": 3.3, "centre_eV": -3.36, "lower_mark_eV": -4.8, "upper_mark_eV": -1.5}}, "states_at_the_fermi_level_per_eV_per_atom": 0.84, "mean_states_per_eV_per_atom_in_ranges_from_the_fermi_level": {"−1.5 to 0 eV": 0.95, "−0.3 to 0 eV": 0.89, "0 to 0.3 eV": 1.39, "0 to 1.5 eV": 0.84}, "shares_at_the_fermi_level_percent": {"Ti 3d": 80, "Si 3p": 9, "the rest": 11}, "states_at_the_fermi_level_per_eV_per_atom_of_its_element": {"Ti 3d": 0.9, "Si 3p": 0.3}}, "structure": {"cell": {"a": 3.96}, "sites": [["Ti", "3c", 0, 0.5, 0.5], ["Si", "1a", 0, 0, 0]], "relaxed_in": "r²SCAN", "starting_structure": "a calculated one from the Open Quantum Materials Database"}, "ground_state": {"method": "r²SCAN", "program": "our DFT code", "energy_above_hull_meV_per_atom": 97, "magnetic_order": "none"}, "notes_on_the_results": {"notes": ["Within 1.5 eV of the Fermi level the density of states, per eV and atom and averaged over about 0.1 eV, is highest (1.53) at +0.15 eV. It stays above half of that from −0.03 to +0.68 eV. Within 1.5 eV of the Fermi level it is lowest (0.18) at +0.95 eV.", "The remaining notes are on the crystal's structure and ground state.", "Another structure of this formula, one from the Materials Project in space group P4_2/n, lies 89 meV per atom below the crystal."]}, "run_times": {"this_property": ["Our DFT code, r²SCAN single point with density of states (4 atoms, 9×9×9 k-mesh, 17×17×17 k-mesh for the density of states): 9 s on 4 vCPUs (Intel Xeon)."]}}